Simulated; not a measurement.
{"formula": "ZnInGaO4", "space_group": "R3m", "property": "core-level shift in X-ray photoemission", "of": {"line": "O 1s", "reference": "IrO₂, in space group 136"}, "method": {"name": "r²SCAN without spin–orbit coupling, with a core electron taken out of one atom in a supercell of 112 atoms, and the valence electrons relaxed (ΔSCF). Our own script subtracts the reference crystal's result", "program": "VASP 6.6.1, with our DFT code and pydefect 0.10.1 for a charged supercell's images", "known_error": "In our tests on 16 lines of oxides with a gap, 11 shifts were 0.4 to 1.5 eV above the measured ones, by 1.1 on average, and the others, which were Ti's and those of the narrow-gap Bi₂O₂Se, were up to 0.8 below them."}, "notes": ["The hole leaves the supercell charged. The screening part includes a correction of +0.46 eV for its periodic images, with the electrons' permittivity of 4.1 that our DFT code gives in r²SCAN.", "Counted from the valence band's top, as the known error's measurements of such crystals are too, a shift tells as much of that top as of the atom's charge. Counted from the Fermi level, as most spectra are, the line would lie higher by up to that top's real distance from the conduction band. The top is r²SCAN's, whose error differs between kinds of state, so a small shift between two crystals with unlike tops may be the functional's.", "The sites of O are numbered as the structure lists them, and a value without a site is the mean over its atoms.", "A positive shift is a higher binding energy than the reference's. The initial-state part is from the level's depth in the ground state, and the screening part is positive where the hole is screened less well than in the reference. Satellites, vibrations and surfaces are left out.", "The level's depth is from the crystal's own cell, and the screening part from two runs of the supercell with the same settings, with the hole and without. There the hole's atom is a species of its own, and the others may have softer PAW files.", "The reference was calculated at its measured structure.", "The remaining notes are on the crystal's structure and ground state.", "The gap of an oxide of Zn, Cd, In or tetravalent Sn in r²SCAN is often half the real one."], "values": {"binding_energy_from_the_valence_band_top_eV": 528.64, "binding_energy_shift_eV": -1.36, "initial_state_part_eV": -2.89, "screening_part_eV": 1.54, "binding_energy_from_the_valence_band_top_by_site_eV": {"O1": 529.13, "O2": 528.5, "O3": 528.5, "O4": 528.43}, "binding_energy_shift_by_site_eV": {"O1": -0.87, "O2": -1.5, "O3": -1.5, "O4": -1.57}, "initial_state_part_by_site_eV": {"O1": -2.59, "O2": -3.05, "O3": -2.96, "O4": -2.96}, "screening_part_by_site_eV": {"O1": 1.72, "O2": 1.56, "O3": 1.47, "O4": 1.39}, "counted_from": "the valence band's top", "reference_counted_from": "the Fermi level"}, "structure": {"cell": {"a": 3.311, "c": 25.764}, "sites": [["Zn", "3a", 0, 0, 0], ["In", "3a", 0, 0, 0.2157], ["Ga", "3a", 0, 0, 0.4316], ["O", "3a", 0, 0, 0.0977], ["O", "3a", 0, 0, 0.3553], ["O", "3a", 0, 0, 0.5074], ["O", "3a", 0, 0, 0.9235]], "relaxed_in": "r²SCAN", "starting_structure": "a calculated one from the Materials Project"}, "ground_state": {"method": "r²SCAN", "program": "our DFT code", "energy_above_hull_meV_per_atom": 22, "magnetic_order": "none"}, "run_times": {"this_property": ["Our DFT code, r²SCAN DFPT permittivity and Born charges with their ground state (7 atoms, 338 k-points, further k-points of its own for the field's response): 18 s on 16 vCPUs (AMD EPYC).", "pydefect, image-charge correction: 2 s on 4 vCPUs (AMD EPYC).", "Its runs, timed or not, include those on its reference."]}}